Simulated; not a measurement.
{"formula": "C5H4ClGeNOS", "space_group": "P2_1/c", "property": "refractive index and optical absorption", "method": {"name": "r²SCAN+rVV10 by independent particles, moved to HSE06's gap, without excitons, local fields, phonons or spin–orbit coupling", "program": "dft", "known_error": "In our tests on three crystals of molecules or rare-gas atoms the refractive index was 6 to 9% too high, partly because their relaxed cells are denser than the measured ones."}, "notes": ["The onsets rest on HSE06's gap, which is too narrow in such crystals, and leave out excitons, which lower a real edge and so take back much of that error, or reverse it. In our two tests, that gap lay 0.3 and 0.4 eV above the measured edge of absorption.", "Coordinates of k are in the reciprocal axes of the conventional cell.", "The remaining notes are on the crystal's structure and ground state.", "In a crystal of molecules, the gap in r²SCAN+rVV10 was typically 35 to 45% narrower than by G₀W₀ in our tests."], "values": {"refractive_index_at_long_wavelengths": 1.96, "electronic_permittivity": 3.82, "refractive_index_at_589_nm": 2.03, "refractive_index_at_589_nm_by_polarisation": {"along b": 2.01, "at 48° from c": 2.01, "at 36° from a": 2.08}, "birefringence_at_long_wavelengths": 0.064, "birefringence_at_589_nm": 0.071, "abbe_number": 16, "onset_of_direct_absorption_at_1_per_μm_eV": 3.78, "onset_above_band_gap_eV": 0.11, "onset_of_direct_absorption_at_10_per_μm_eV": 3.87, "direct_absorption_at_589_nm_per_μm": 0, "efficiency_of_an_ideal_solar_cell_0.5_μm_thick_by_direct_absorption_percent": 0.3}, "structure": {"cell": {"a": 6.45, "b": 12.908, "c": 9.099, "beta": 101.99}, "sites": [["N", "4e", 0.1855, 0.0316, 0.3228], ["H", "4e", 0.0976, 0.1045, 0.5009], ["H", "4e", 0.2938, 0.6803, 0.0963], ["H", "4e", 0.3729, 0.5577, 0.309], ["H", "4e", 0.4412, 0.2038, 0.5681], ["Ge", "4e", 0.0661, 0.1246, 0.8537], ["C", "4e", 0.2238, 0.098, 0.4399], ["C", "4e", 0.3261, 0.013, 0.2332], ["C", "4e", 0.4118, 0.1514, 0.4732], ["C", "4e", 0.4414, 0.6377, 0.1181], ["C", "4e", 0.4848, 0.5694, 0.2372], ["O", "4e", 0.0066, 0.014, 0.7068], ["S", "4e", 0.2645, 0.5771, 0.5915], ["Cl", "4e", 0.0628, 0.7461, 0.3273]], "relaxed_in": "r²SCAN+rVV10", "starting_structure": "a measured one from the Crystallography Open Database"}, "ground_state": {"method": "r²SCAN+rVV10", "program": "dft", "energy_above_hull_meV_per_atom": 391, "magnetic_order": "none"}, "notes_on_the_results": {"notes": ["Every transition is moved up by 0.72 eV, which makes the least direct gap 3.78 eV, as in HSE06. The band gap in HSE06 is 3.67 eV, and without phonons nothing is absorbed between the two.", "The transition across r²SCAN+rVV10's least direct gap, at a point near k = (0.5, 0.35, 0), is weak: its Kane energy 2|p|²/m is 0.24 eV, as a mean over polarisations. That is summed over the 2 transitions within about 0.03 eV of the lowest. The first transition at that point whose mean Kane energy is 1 eV or more lies 0.90 eV higher. But absorption is strong just above that gap, so the transition across the least direct gap doesn't describe the edge.", "The polarisations' onsets lie close together: their spread, from where one reaches 1 per μm to where all do, is 0.04 eV.", "Up to 11 eV, the mean ε₂, smoothed by 0.1 eV, has 5 peaks, of which the lowest in energy and the most prominent are 5.5 at 5.2 eV, 5.3 at 5.6 eV, 3.1 at 6.6 eV and 2.7 at 8.0 eV."]}, "run_times": {"this_property": ["HSE06 single point with band energies (56 atoms, 12 k-points, bands at 7 k-points): 43 s on 32 vCPUs (Intel Xeon).", "r²SCAN+rVV10 single point with independent-particle optics (56 atoms, 24 k-points, 285 bands, k·p interpolation between the k-points): 83 s on 16 vCPUs (Intel Xeon).", "r²SCAN+rVV10 single point with independent-particle optics (56 atoms, 24 k-points, 1 k-point for the optics, 86 empty bands): 71 s on 16 vCPUs (Intel Xeon).", "Together these used 64 vCPU-minutes."]}}